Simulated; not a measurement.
{"property": "adsorption energy beyond DFT", "adsorbate": "pyridine", "adsorbate_name": "pyridine", "adsorbate_formula": "C5H5N", "surface": "α-cristobalite SiO₂(101) with 4.9 single silanols per nm²", "series": ["Adsorption of aromatic rings on α-cristobalite SiO₂(101) with 4.9 single silanols per nm², changing the ring", "Adsorption of pyridine on hydroxylated crystalline oxides, changing the oxide", "Adsorption of pyridine on hydroxylated SiO₂, changing its form and face", "Adsorption of pyridine on the metals, nitrides and oxides that meet in selective deposition, changing the surface", "Adsorption of pyridine on α-cristobalite SiO₂(101), changing how the surface is ended"], "definition": "The energy of the slab with one adsorbate, less those of the relaxed clean slab and the free adsorbate, so that a negative one means binding. It has no zero-point, thermal or spin–orbit term.", "slab": "The slab was cut from the bulk crystal, with two sheets of tetrahedra. Its lowest layers are held at the bulk's places, and their cut bonds are capped with H. Its top was annealed with the learned potential PET-MAD-S 1.6, and r²SCAN+rVV10 then chose among several forms. Its cell has 64 O, 32 Si and 16 H, and one adsorbate on one side, which is 0.61 per nm².", "structures": "A value beyond DFT is from single points on r²SCAN+rVV10's lattice and structures, and not at its own minimum. The structure with the adsorbate is the lowest found in which it stays whole, from poses that learned potentials proposed. No atom of it is within bonding distance of the surface. It accepts 1 hydrogen bond.", "methods": {"RPA": "Exact exchange and the RPA's correlation on PBEsol's orbitals, with PAW, cutoffs of 570 eV for the orbitals and 200 eV for the response, and the DFT code's own corrections for that cutoff and for the mesh. It takes the whole slab, without spin, in a cell 22 Å high, with the Γ point, and the free adsorbate in a box. rSE adds renormalised single excitations.", "CCSD(T)-corrected": "The slab's value in RPA+rSE, plus CCSD(T)'s less RPA+rSE's on the slab's atoms that lie round the adsorbate, which are cut alike from the clean slab. With H on their 12 cut bonds they make a cluster of 3 separate pieces, H14O11Si6 and 2 × H2O. CCSD(T) is MP2, extrapolated from triple- and quadruple-zeta sets with half of the counterpoise correction, plus its difference from MP2 in the smaller set, with frozen cores, frozen natural orbitals and a tolerance of 1 meV. The sets are correlation-consistent, with diffuse functions on N and O. The cluster's RPA is extrapolated like its MP2, and its functionals take the larger set.", "the functionals": "Plane-wave PAW DFT, with a dipole correction and Gaussian smearing of 0.01 eV, extrapolated to none. r²SCAN+rVV10 relaxed the slabs at a cutoff of 570 eV with the Γ point. rev-vdW-DF2, RPBE-D3, HSE06-D3 and ωB97M-V are self-consistent single points on those structures, at 510 eV (570 for ωB97M-V). D3 is the dftd3 library's, with zero damping for RPBE and Becke–Johnson damping for HSE06. The free adsorbate is in a box, at Γ, relaxed from a conformer that the learned potential OrbMol chose. The DFT code's cutoffs are the middle of a smooth edge, and its single points have its search for lower electronic states. The slab's runs have no spin, and that with the adsorbate was tested for a magnetic state."}, "known_errors": {"beyond DFT": "Against 14 measured energies of small molecules on hydroxylated silica, CCSD(T)-corrected erred by 0.43 eV (79%) on average, nearly all by binding too strongly, which missed our marks; r²SCAN+rVV10 erred by 0.51 eV (95%) in the same cases. All but one set a powder against the best site of one patch of glass, which is a hollow or a strained Si. In tests of convergence alone, a finer mesh or a higher response cutoff moved the RPA by 0.01 eV (1%) on average. A larger cluster moved the corrected value by 0.01 eV (1%). It also keeps the difference between RPA+rSE in plane waves and in Gaussians, which was 0.02 eV (2%) on average and 0.09 eV at most.", "the functionals": "Against 14 measured energies of small molecules on hydroxylated silica, r²SCAN+rVV10 failed our check. It missed them by 0.51 eV on average (95% of their mean), mostly binding too strongly, and changes between like cases by 0.30 eV (326%). The other methods' errors in the energies were 83% in rev-vdW-DF2, 78% in RPBE-D3, 101% in HSE06-D3 and 93% in ωB97M-V. All but one of those cases set a powder against the best site of a small patch of glass, which has deep hollows and strained Si. They leave out additions across a Si–O bond, by a rule made after the first results. On quartz, the one crystal, r²SCAN+rVV10's error was 5%. In 76 adsorptions of molecules on silicon and, less often, its oxide and nitride, mostly weak ones, the mean differences from our values corrected to CCSD(T) were 8% (0.05 eV) for r²SCAN+rVV10, 10% for rev-vdW-DF2, 12% for ωB97M-V, 15% for RPBE-D3 and 17% for HSE06-D3. In 70 random cases, two searches that were at least as thorough as this one differed by over 0.05 eV in five (by up to 1.2 eV, or about 50%), and in a sixth only one of them found a minimum with the molecule whole. So a lower structure is missed in a few per cent or more. In 25 cases, 1.3 to 2 times the area moved the energy by 0.02 eV on average (1%), and 0.19 at most. In 27 cases on nine crystalline faces, a slab half as thick again moved it by 0.01 eV on average (1%) and 0.08 at most, but on rutile TiO₂(110) the thickness moved it by up to 0.3 eV (12%)."}, "adsorption_energy_eV": {"CCSD(T)-corrected": -0.78, "RPA+rSE": -0.82, "RPA": -0.72, "r²SCAN+rVV10": -0.88, "rev-vdW-DF2": -0.85, "RPBE-D3": -0.84, "HSE06-D3": -0.93, "ωB97M-V": -0.83}, "agreement": "All the methods agree on the sign.", "by_how_much_each_binds_more_than_that_CCSD(T)_value_percent": {"RPA+rSE": 5, "RPA": -8, "r²SCAN+rVV10": 13, "rev-vdW-DF2": 9, "RPBE-D3": 8, "HSE06-D3": 19, "ωB97M-V": 6}, "parts_of_RPA+rSE_eV": {"without_correlation": 0.07, "RPA_correlation": -0.79, "single_excitations": -0.1}, "the_cluster": {"adsorption_energy_on_it_alone_eV": {"r²SCAN+rVV10": -0.83, "ωB97M-V": -0.77, "Hartree–Fock": -0.07, "MP2": -0.81, "RPA": -0.68, "RPA+rSE": -0.79, "CCSD(T)": -0.74}, "the_slab's_CCSD(T)_value_with_r²SCAN+rVV10_in_place_of_RPA+rSE_eV": -0.79, "whole_counterpoise_correction_of_extrapolated_MP2_eV": 0.02, "largest_T1_diagnostic": 0.012, "structure": {"about": "In Å, with z along the outward normal. The cluster's last 12 H are its caps.", "adsorbate": ["C 0.00 0.00 0.00", "C -0.92 0.89 -0.52", "C -0.47 2.11 -1.01", "N 0.83 2.45 -1.00", "C 1.71 1.58 -0.50", "C 1.34 0.35 0.01", "H -0.32 -0.96 0.38", "H -1.98 0.66 -0.58", "H -1.15 2.83 -1.44", "H 2.75 1.88 -0.54", "H 2.10 -0.33 0.39"], "cluster": ["Si -1.60 3.85 -4.59", "Si 2.08 0.64 -4.57", "O -0.13 3.21 -4.39", "O 3.55 0.01 -4.41", "O 2.21 2.20 -4.15", "O -1.47 5.42 -4.21", "Si 5.07 0.42 -4.07", "Si 1.41 3.60 -4.08", "O -1.53 -0.28 -4.05", "Si -3.90 2.08 -3.67", "Si -0.22 -1.16 -3.71", "O -2.64 3.10 -3.62", "O 1.05 -0.16 -3.61", "O -3.88 -2.12 -2.58", "O 5.27 1.03 -2.57", "O 1.64 4.32 -2.63", "H -2.97 -1.97 -2.27", "H 5.18 1.99 -2.44", "H 1.33 3.69 -1.88", "O -3.99 1.44 -2.18", "O 4.92 4.48 -2.29", "O -0.53 -1.95 -2.32", "H -4.73 0.85 -2.01", "H 3.99 4.49 -2.05", "H -0.32 -2.89 -2.31", "H -2.07 3.65 -5.99", "H 1.62 0.48 -5.98", "H -1.97 6.23 -4.15", "H 5.58 1.40 -5.06", "H 5.84 -0.84 -4.13", "H 1.92 4.55 -5.10", "H -2.23 -0.28 -4.71", "H -3.72 1.04 -4.71", "H -5.14 2.82 -4.01", "H -0.01 -2.16 -4.79", "H -3.97 -2.49 -3.46", "H 5.09 4.92 -3.12"]}}, "run_times": ["r²SCAN+rVV10 and ωB97M-V on capped clusters or the free adsorbate, in a quadruple-zeta basis, in the DFT code (48 atoms): 9 s on one H200.", "r²SCAN+rVV10 and ωB97M-V on capped clusters or the free adsorbate, in a quadruple-zeta basis, in the DFT code (11 atoms): 5 s on 16 vCPUs (AMD EPYC).", "MP2 on capped clusters or the adsorbate, in triple- and quadruple-zeta bases, in the DFT code (48 atoms): 161 s on one H200.", "MP2 on capped clusters or the adsorbate, in triple- and quadruple-zeta bases, in the DFT code (11 atoms): 6 s on 16 vCPUs (AMD EPYC).", "the RPA on PBEsol's orbitals, for capped clusters or the adsorbate, in triple- and quadruple-zeta bases, in the DFT code (48 atoms): 121 s on one H200.", "the RPA on PBEsol's orbitals, for capped clusters or the adsorbate, in triple- and quadruple-zeta bases, in the DFT code (11 atoms): 7 s on 16 vCPUs (AMD EPYC).", "CCSD(T) on capped clusters or the free adsorbate, in a triple-zeta basis, in the DFT code (48 atoms): 44 s on one H200.", "CCSD(T) on capped clusters or the free adsorbate, in a triple-zeta basis, in the DFT code (11 atoms): 15 s on 16 vCPUs (AMD EPYC).", "the RPA on PBEsol's orbitals, in the DFT code, 2 runs (112 to 123 atoms): 76 to 83 s each on one H200.", "the RPA on PBEsol's orbitals, for the free adsorbate, in the DFT code (11 atoms): 29 s on one H200."]}